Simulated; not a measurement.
{"formula": "La2PdAu3Ge4", "space_group": "P-4m2", "property": "optical response and colour of a metal", "method": {"name": "r²SCAN", "program": "dft", "known_error": "In our tests on 21 metals, its reflectance near 633 nm missed the measured one by 4 percentage points in the median, but by 19 to 28 in copper, TiN and AuAl₂, and in an earlier test by 38 in VN."}, "notes": ["The spectrum is that of independent particles, without local fields or spin–orbit coupling. The free electrons' damping isn't calculated, but taken as 0.1 eV. The transitions between bands are smeared by 0.1 eV, and their lifetimes, which would smooth peaks and dips, are left out.", "A reflectance is a flat surface's at normal incidence, and the colour is that of its mirror reflection in daylight. They and ε are means over polarisations. The film is free-standing and has that mean ε, and the sunlight is AM1.5G. The sphere is far smaller than the wavelength, and a value for a range is a mean over photon energy.", "r²SCAN puts the filled d bands of Au too high, so any transitions from them begin too low, in a true metal by some tenths of an eV. r²SCAN misplaces the f levels of La, so the transitions from or to them are unreliable.", "The lowest plasmon is taken as the first energy at which ε₁ rises through zero with an ε₂ under 2, or under 5 if that zero is sharp. The strongest peak of energy loss can lie far higher. Over 8 eV ε₁ often grazes zero, so the plasmon can be many eV wide, and another zero could have counted. Its energy hasn't been tested against measurement."], "structure": {"cell": {"a": 4.445, "c": 10.468}, "sites": [["La", "2g", 0, 0.5, 0.2443], ["Pd", "1a", 0, 0, 0], ["Au", "1b", 0.5, 0.5, 0], ["Au", "2g", 0, 0.5, 0.6312], ["Ge", "1c", 0.5, 0.5, 0.5], ["Ge", "1d", 0, 0, 0.5], ["Ge", "2g", 0, 0.5, 0.8728]], "relaxed_in": "r²SCAN", "starting_structure": "a calculated one from the Alexandria database"}, "values": {"unscreened_plasma_energy_of_free_electrons_eV": 4.26, "least_unscreened_plasma_energy_over_polarisations_eV": 3.32, "polarisation_of_plasmon_and_onset": "across c", "lowest_plasmon_eV": 13.01, "interband_onset_eV": null, "reflectance_percent": {"450 nm": 50, "550 nm": 53, "633 nm": 53, "650 nm": 53}, "permittivity_at_633_nm": {"ε1": -0.03, "ε2": 19}, "interband_ε2": {"0.5 eV": 68, "0.75 eV": 38, "1 eV": 26, "1.25 eV": 18, "1.5 eV": 18, "2 eV": 19, "3 eV": 12, "5 eV": 7.7}, "plasmonic_quality_−ε1/ε2_at_633_nm": 0.0, "colour_CIELAB": {"L*": 78, "a*": -1, "b*": 3, "C*": 3}, "sunlight_absorbed_by_an_opaque_piece_percent": 42, "daylight_through_a_10_nm_film_percent": 26, "width_of_hyperbolic_range_eV": 0.0, "absorption_of_a_small_sphere_in_water_um2_per_um3": {"400 to 700 nm": 17, "700 to 1350 nm": 6.8}, "mean_interband_ε2_from_800_to_2500_nm": 30}, "ground_state": {"method": "r²SCAN", "program": "dft", "energy_above_hull_meV_per_atom": 18, "magnetic_order": "none"}, "notes_on_the_results": {"notes": ["The free electrons' plasma energy is 4.26 eV (4.7 across c and 3.3 along c). The plasmon is given for light polarised across c, where the crystal conducts best. That polarisation's ε₁ first rises through zero at 5.45 eV, but with an ε₂ of 6.1 that is too damped to count as a plasmon. The lowest zero that is sharp, or has little loss, is the plasmon at 13.01 eV.", "For light polarised across c, the ε₂ of the transitions between bands is already over 1 at 0.3 eV, the lowest energy that is looked at, so no onset is given. A clear window, in which it stays under 1 just above the plasmon, is looked for only where the plasmon lies under 5 eV.", "At 633 nm, by axis, ε is −1.1 + 19i across c and 2.1 + 18i along c. Depending on the polarisation, it reflects 54% across c and 50% along c, a contrast of 4 points.", "Between 0.5 and 5 eV, a small sphere of it in water absorbs with its most prominent peak at 1.40 eV, where its cross-section for each volume is 9.6 μm² per μm³ and ε is −3.6 + 10i for the polarisation that absorbs most. By 5 eV that cross-section has risen further, to 62. The sphere's plasmon needs ε₁ near −3.5 and a small ε₂.", "From 1.47 eV to 2.75 eV, ε₁ is negative for one polarisation and positive for another, and that is the widest of several such stretches. But to count as hyperbolic it has to be larger in size than ε₂ in both, and no such range is 0.05 eV wide. Within that stretch it comes nearest at 1.68 eV, where ε is −3.5 + 21i across c and 5.6 + 16i along c."]}, "run_times": {"this_property": ["r²SCAN single point with independent-particle optics (10 atoms, 294 k-points, 147-point k-mesh for the optics, 167 bands, k·p interpolation between the k-points): 90 s on 4 vCPUs (AMD EPYC)."]}}